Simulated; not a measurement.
{"molecule": "SiEtCl", "what": "The cross section and rate for the ionisation of chloro(ethyl)silicon by electrons, with its polarisability, in the gas", "formula": "C2H5ClSi", "ligands": {"Et": "ethyl"}, "about": "Each species is calculated as one molecule in vacuum, in its lowest form found. Molecules are chosen to fill series, and some have never been made.", "series": ["The ions of MEtCl, in the gas", "The ions of SiClX, in the gas", "The ions of SiEtX, in the gas", "The ions of SiEtₙCl, in the gas", "The ions of SiEt₂₋ₙClₙ, in the gas", "The ions of SiEtClₙ, in the gas"], "method": {"structure": "The lowest form found of the neutral, a singlet, from starts that the learned potential OrbMol-v2 proposed. It was relaxed in ωB97X-D3(BJ), in PySCF.", "cross_section": "The binary-encounter-Bethe (BEB) model of Kim and Rudd (Phys. Rev. A 50, 3954), a formula with no fitted constant, on the binding and kinetic energies of Hartree–Fock orbitals from PySCF 2.15.1. Those are in def2-TZVP. The level with the largest share (96%) of the orbital that ωB97X-D3(BJ)'s ion lacks is moved to ωB97M-V's vertical ionisation energy, as is any that lies above that, and the others keep Hartree–Fock's energies, which are often too deep. The rates depend strongly on those levels, so they're rougher than the peak. It's the total over all the ions that a collision gives, but leaves out excitation followed by autoionisation. Orbitals of like energies are listed together. Atoms beyond Ne have that basis uncontracted, and SBKJC core potentials, after Huo and Kim (Chem. Phys. Lett. 319, 576). Ionisation from those cores is left out.", "on_G₀W₀'s_levels": "The same sum, on ωB97X-D3(BJ)'s orbitals in that basis, with their binding energies from PySCF's G₀W₀ (density-fitted, by analytic continuation), and with no level moved. Each estimates a band of the photoelectron spectrum, without spin–orbit coupling, though beyond about 20 eV a real band often breaks up into satellites. Levels that DFT puts deeper than 40 eV only keep DFT's energies, and are marked so. A level's make-up is Löwdin's, in the free atoms' orbitals.", "dipole_and_polarisability": "ωB97M-V without its VV10 term, in PySCF, with all electrons in x2c-TZVPPall and diffuse functions. The polarisability is the electronic part alone, from the dipole in small static fields."}, "checks_against_measurements": ["On 13 measured peak cross sections of main-group molecules (etchants, CO2 and halides of Si, Ga, Ge and Sn), BEB on Hartree–Fock's levels is off by a mean of 1.54 Å² (20.6%), and it misses the limits that were set beforehand (20% in values, 50% in their differences, and 85% of those with the right sign). Its mean signed error is -9.8%, and its largest is 3.71 Å². Its differences between related molecules are 38% off, and 10 of the 11 that are clearly not zero have the right sign. On those 13, BEB on G₀W₀'s levels is off by 22.7%, and misses the limits too. On 7 more (alcohols, oxides of nitrogen and C2H2), which are too few to judge, the two are off by 12.5% and 20.6%, or 16.1% and 19.5% with a rough value for SiMe4.", "The rates, and the cross sections away from the peak, aren't checked.", "On 240 measured photoelectron bands up to 20 eV, of 50 small closed-shell molecules with no metal (matched in order), G₀W₀ is off by a mean of 0.24 eV (1.6%) and at most 1.0 eV, which passes the limit of 3% that was set beforehand. On 58 measured first bands of closed shells, many with heavy atoms, G₀W₀ is off by a mean of 0.15 eV (1.3%) and at most 0.5 eV, which passes the limit of 3% that was set beforehand. Radicals' aren't checked.", "On 16 measured polarisabilities (of hydrides, halides, three metallocenes and OsO4), ωB97M-V is off by a mean of 0.31 Å³ (3.6%), which passes the limit of 6% that was set beforehand, as do its trends. It had no case like this one, so this counts as unchecked."], "vertical_ionisation_energy_eV": {"ωB97M-V": 8.76, "PBE0-D3(BJ)": 8.6, "r²SCAN-D4": 8.49, "B2GP-PLYP-D3(BJ)": 8.69, "CCSD(T)": 8.86}, "Hartree–Fock_orbitals_[binding_eV,kinetic_eV,electrons]": [[9.0, 18.4, 2, "moved to the ionisation energy"], [12.3, 25.6, 2], [12.7, 22.9, 2], [13.0, 24.5, 2], [13.8, 26.6, 2], [14.4, 29.1, 2], [15.8, 24.7, 2], [16.7, 23.7, 2], [17.6, 18.3, 2], [23.3, 32.3, 2], [28.0, 33.4, 2], [29.6, 14.3, 2], [305.4, 435.9, 4]], "BEB_cross_section_Å²": {"10 eV": 0.311, "12 eV": 0.802, "15 eV": 2.11, "20 eV": 4.95, "30 eV": 8.8, "50 eV": 11.7, "70 eV": 12.1, "100 eV": 11.5, "200 eV": 8.79, "500 eV": 5.0, "1000 eV": 2.99}, "its_peak": {"eV": 67, "Å²": 12.1}, "BEB_rate_coefficient_for_Maxwellian_electrons_m³_per_s": {"kT = 2 eV": {"value": 4.5e-16, "with_the_methods'_highest_and_lowest_ionisation_energies": [4.2e-16, 5.2e-16]}, "kT = 3 eV": {"value": 3.1e-15, "with_the_methods'_highest_and_lowest_ionisation_energies": [3e-15, 3.4e-15]}, "kT = 5 eV": {"value": 1.8e-14, "with_the_methods'_highest_and_lowest_ionisation_energies": [1.8e-14, 1.9e-14]}, "kT = 10 eV": {"value": 9e-14, "with_the_methods'_highest_and_lowest_ionisation_energies": [8.9e-14, 9.3e-14]}}, "on_G₀W₀'s_levels": {"G₀W₀_levels_[binding_eV,kinetic_eV,electrons,make-up]": [[8.9, 20.2, 2, "37% Si 3p, 24% Si 3s"], [11.7, 25.4, 2, "61% Cl 3p"], [12.2, 24.3, 4, "64% Cl 3p"], [13.1, 26.5, 2, "45% C 2p, 39% H 1s"], [13.6, 29.3, 2, "64% C 2p"], [14.9, 25.2, 2, "48% C 2p, 21% Cl 3p"], [15.7, 24.0, 2, "64% C 2p, 30% H 1s"], [16.3, 18.1, 2, "33% C 2p, 30% Si 3s"], [20.8, 32.9, 2, "38% C 2s, 33% H 1s"], [24.4, 34.1, 2, "58% C 2s, 27% H 1s"], [25.1, 14.3, 2, "79% Cl 3s"], [279.5, 435.5, 4, "99% C 1s", "DFT's"]], "BEB_cross_section_Å²": {"10 eV": 0.239, "12 eV": 0.716, "15 eV": 2.36, "20 eV": 5.56, "30 eV": 9.8, "50 eV": 12.8, "70 eV": 13.2, "100 eV": 12.5, "200 eV": 9.47, "500 eV": 5.37, "1000 eV": 3.2}, "its_peak": {"eV": 66, "Å²": 13.2}, "BEB_rate_coefficient_for_Maxwellian_electrons_m³_per_s": {"kT = 2 eV": 4.4e-16, "kT = 3 eV": 3.3e-15, "kT = 5 eV": 2e-14, "kT = 10 eV": 1e-13}, "agreement": "Its first level, at 8.94 eV, is 2% above ωB97M-V's vertical ionisation energy. Its peak is 9% above that on Hartree–Fock's levels, and its rate at kT = 3 eV is 6% above theirs."}, "in_ωB97M-V": {"dipole_moment_D": 1.87, "mean_polarisability_Å³": 10.7}, "atoms_in_ωB97X-D3(BJ)_Å": "Si 0.000 0.000 0.000; C -1.078 2.650 0.103; C 0.174 1.830 0.432; H -1.321 2.596 -0.962; H -1.950 2.281 0.651; H -0.951 3.704 0.359; H 0.432 1.898 1.497; H 1.056 2.213 -0.100; Cl 1.896 -0.631 0.606", "run_times": ["ωB97X-D3(BJ) relaxations of a neutral species, with its vibrations, and its single points in four functionals and with spin–orbit coupling, and its ions at that structure, its Hartree–Fock orbitals and its dipole in small fields, in PySCF (9 atoms): 325 s on 4 vCPUs (AMD EPYC).", "ωB97X-D3(BJ) single points of a neutral and its cation, with the neutral's Hartree–Fock orbitals and G0W0 levels, in PySCF (9 atoms): 39 s on 4 vCPUs (Intel Xeon)."]}